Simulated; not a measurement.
{"material": "a (001) superlattice of perovskite SrTiO₃ and SrSnO₃, with 1 and 1 planes of cations in turn, stress-free", "wanted": "its permittivity, soft modes and gap, as a capacitor's dielectric", "series": ["a (001) superlattice of perovskite SrTiO₃ and another oxide, with 1 and 1 planes of cations in turn, stress-free: that oxide changes", "a (hkl) superlattice of perovskite SrTiO₃ and SrSnO₃, with 1 and 1 planes of cations in turn, stress-free: the layers' plane changes"], "method": "Plane-wave PAW DFT in VASP 6.6.1 (a patched build, r10), at 0 K and without spin, in a neutral periodic cell, Sr₈Ti₄Sn₄O₂₄. It has a cutoff of 600 eV, mostly the GW potentials, a correction for Pulay stress, and 8 k-points, moved a quarter of a step off Γ. The learned potential PET-MAD searched for distortions from 34 shaken starts, and PBEsol relaxed its lowest 3 minima and went on from the lowest. Each functional relaxed the atoms and the lattice itself, and went on downhill wherever a vibration at Γ was unstable, alone or with a strain, whose stiffness was taken from the learned potential. So only distortions with this cell's period were tried. Force constants are by central differences: along all 117 directions in PBEsol, and along the soft and polar ones (17 in r²SCAN+rVV10 and 23 in the LDA) in the others, with PBEsol's between the rest. Optical permittivities and Born charges are by perturbation theory, which VASP doesn't have for meta-GGAs. So each permittivity that is labelled r²SCAN+rVV10 has that functional's structure and forces, but PBEsol's optical part and Born charges on that structure. For fields of 1 MV/cm, the atoms are relaxed at fixed strain under the field's forces on their zero-field Born charges, with the symmetry that the field leaves. Gaps are on a finer mesh through Γ. A hybrid's is for the r²SCAN+rVV10 structure, as PBEsol's gap there plus the hybrid's change from it on a coarse mesh. The dielectric-dependent hybrid is PBE0 with its share of exact exchange set to 1 over PBEsol's mean optical permittivity there.", "definitions": "Permittivities are relative and at fixed strain, for one domain with classical ions at 0 K, and have no part from moving walls, hopping defects or carriers. a, b and c are the conventional axes of the ideal perovskite structure, as this cell deforms them. Where it shears them, values along a, b and c are along the three perpendicular directions that lie nearest to them. A mean is a third of the trace. A numerical range is for every force constant being 0.1 eV/Å² stiffer or softer, and a permittivity is given as over a value where a direction that carries a dipole is too flat to resolve. The permittivity between two fields is the change in electric displacement over the change in field, each applied to the relaxed cell. An axis's soft mode is the lowest transverse vibration that gives at least a tenth of the ions' permittivity along it, or else the one that gives most. Where several give about a tenth, a slight change in the forces can change which that is. A negative frequency is an imaginary one. A polar distortion is one that allows a polarisation which the ions on their ideal sites wouldn't, and may be only a dopant's off-centring. Shifts are from the nearest ideal sites, less the anions' mean shift. Their polarisation has no part from the electrons, and includes that of the atoms that move around a dopant or vacancy, which isn't ferroelectricity. Space groups hold within 0.012 Å, and coordinations are Hoppe's effective ones. A cell's framework is the bonds of the cations on Ti's sites, up to 1.3 times each one's mean length. The cell counts as its phase while it keeps most of the ideal framework's bonds, gains few others, and keeps roughly its shape, so it may be tilted, distorted, or rebuilt around a dopant.", "known_errors": ["Against measurements, where the first method is judged by marks that were set beforehand. In these checks alone, a cell with any polar distortion counts as having a 1/ε of 0, since none of the measured crystals is ferroelectric.", "1/ε of titanates and KTaO₃ at room temperature, in r²SCAN+rVV10, PBEsol and the LDA: 5 values are off by a mean 46%, 61% and 32%, or with signs −43%, −61% and −12% (mark 20%). That misses. Scored again afterwards, with each polar cell's own permittivity: 5 values are off by a mean 36%, 42% and 32%, or with signs −33%, −41% and −12%.", "1/ε of rutile, titanates and BaZrO₃ under 50 K, in r²SCAN+rVV10, PBEsol and the LDA: 6 values are off by a mean 32%, 49% and 31%, or with signs −27%, −49% and −2.7% (mark 20%). That misses.", "1/ε between undoped oxides or their axes, in r²SCAN+rVV10, PBEsol and the LDA: 20 changes are off by 23%, 24% and 26% of their mean size (mark 50%); the sign is right in 20, 20 and 20 of 20 (mark 80%). That passes. Scored again afterwards, with each polar cell's own permittivity: 20 changes are off by 24%, 26% and 26% of their mean size; the sign is right in 20, 19 and 20 of 20.", "Whether a crystal, alloy or strained film is ferroelectric when cold, in r²SCAN+rVV10, PBEsol and the LDA: it's right in 17, 15 and 17 of 19 (mark 80%). That passes.", "SrTiO₃'s permittivity between ±1 MV/cm at room temperature, from a fit that is probably extrapolated, and which of two directions in rutile a field lowers more, in r²SCAN+rVV10, PBEsol and the LDA: 1 value is off by 39%, 54% and 17%, or with signs 39%, 54% and 17% (mark 30%); the sign is right in 1, 1 and 1 of 1 (mark 100%). That misses.", "Undoped oxides' soft modes at room temperature, in r²SCAN+rVV10, PBEsol and the LDA: 11 values are off by a mean 17%, 27% and 15%, or with signs −14%, −27% and −9% (mark 15%). That misses.", "Undoped oxides' lattice constants at room temperature, in r²SCAN+rVV10, PBEsol and the LDA: 12 values are off by a mean 0.2%, 0.3% and 1.2%, or with signs −0.2%, −0.3% and −1.2% (mark 0.5%). That passes.", "Undoped oxides' optical permittivity, which for the first method is PBEsol's on its structure, in r²SCAN+rVV10, PBEsol and the LDA: 7 values are off by a mean 15%, 16% and 15%, or with signs 15%, 16% and 15% (mark 10%). That misses.", "Undoped oxides' gaps, mostly optical ones, in HSE06, the dielectric-dependent hybrid, r²SCAN+rVV10, PBEsol and the LDA: 18 values are off by a mean 8%, 6%, 29%, 42% and 40%, or with signs −2.6%, 3.0%, −29%, −42% and −40% (mark 10%); 11 changes are off by 38%, 20%, 38%, 48% and 43% of their mean size (mark 50%); the sign is right in 10, 11, 10, 9 and 10 of 11 (mark 80%). That passes.", "No superlattice has a check against measurements.", "Undoped SrTiO₃ is slightly ferroelectric here in r²SCAN+rVV10 and PBEsol, but not in the LDA, so a change that undoes this can raise its permittivity. The real crystal isn't polar even when cold, because of its ions' quantum motion, which is left out here.", "A ferroelectric cell's permittivity is that of one frozen domain. So a dopant or strain that makes it more polar can lower it here, and yet raise it at room temperature, by bringing the Curie point nearer. No such permittivity has a check against measurements.", "A finer k-mesh moved a soft mode's force constant by up to 0.1 eV/Å² in rutile, anatase and SrTiO₃, which is about 3% of a permittivity of 100, and 30% of one of 1,000. Equivalent axes can differ by as much. Four cases were repeated whole on finer meshes, which moved their gaps by under 1%.", "In the first 63 repeats in Quantum ESPRESSO, with other potentials, PBEsol's 1/ε differed by a median 3%. Soft crystals differed more: KTaO₃'s permittivity was about 330 here and 2,500 there, and BaO's 109 and 75.", "The learned potential slightly favours polar forms. Of the first 135 cells that were searched again from another seed, two ended lower, by 1 and 4 meV per formula unit. "], "doubts": ["Some of these results are doubtful; see the notes after them."], "static_permittivity_normal_to_the_layers": {"r²SCAN+rVV10": 26.8, "PBEsol": 31.3, "LDA": 31.9}, "static_permittivity_along_a_b_c": {"r²SCAN+rVV10": [99.5, 83.9, 26.8], "PBEsol": [82.1, 60.9, 31.2], "LDA": [940, 312, 31.6]}, "mean_static_permittivity": {"r²SCAN+rVV10": 70.1, "PBEsol": 58.1, "LDA": 428}, "principal_static_permittivities": {"r²SCAN+rVV10": [26.5, 70.4, 113], "PBEsol": [29.7, 57.1, 87.5], "LDA": [28.4, 311, 950]}, "optical_permittivity_along_a_b_c": {"PBEsol on the r²SCAN+rVV10 structure": [5.1, 5.09, 5.04], "PBEsol": [5.09, 5.06, 5.04], "LDA": [5.16, 5.14, 5.02]}, "normal to the layers": {"static_permittivity's_numerical_range": {"r²SCAN+rVV10": [26.3, 27.5], "PBEsol": [30.2, 34.2], "LDA": [29.8, "no upper bound"]}, "permittivity_between_fields_of_±1_MV_per_cm": {"r²SCAN+rVV10": 26.8, "PBEsol": 31.4, "LDA": 31.2}, "polarisation_gained_in_each_field_uC_per_cm2": {"r²SCAN+rVV10": [2.29, 2.29], "PBEsol": [2.69, 2.7], "LDA": [2.75, 2.6]}, "energy_stored_in_each_field_J_per_cm3": {"r²SCAN+rVV10": [1.12, 1.18], "PBEsol": [1.35, 1.35], "LDA": [1.32, 1.29]}}, "soft_mode_along_a_b_c_per_cm": {"r²SCAN+rVV10": [26, 94, 158], "PBEsol": [86, 116, 148], "LDA": [33, 60, 33]}, "its_share_of_the_ions'_permittivity": {"r²SCAN+rVV10": [0.11, 0.13, 0.12], "PBEsol": [0.27, 0.22, 0.16], "LDA": [0.9, 0.93, 0.13]}, "the_cell's_lowest_and_highest_optical_vibration_per_cm": {"PBEsol": [14, 779]}, "gap_eV": {"r²SCAN+rVV10": 2.64, "PBEsol": 2.34, "LDA": 2.07, "HSE06": 3.77, "dielectric-dependent hybrid": 4.03}, "dielectric-dependent_hybrid's_share_of_exact_exchange": 0.197, "space_group": {"r²SCAN+rVV10": "P1, with a polar distortion", "PBEsol": "P1, with a polar distortion", "LDA": "P1, with a polar distortion"}, "a_b_c_A": {"r²SCAN+rVV10": [3.956, 3.951, 3.995], "PBEsol": [3.963, 3.951, 3.989], "LDA": [3.919, 3.906, 3.958]}, "angles_deg": {"r²SCAN+rVV10": [90.1, 89.8, 90.0], "PBEsol": [90.1, 89.7, 90.0], "LDA": [90.0, 89.7, 90.0]}, "volume_per_formula_unit_A3": {"r²SCAN+rVV10": 62.45, "PBEsol": 62.47, "LDA": 60.6}, "mean_polar_shift_of_Ti_along_a_b_c_A": {"r²SCAN+rVV10": [-0.058, 0.06, 0.001], "PBEsol": [-0.067, 0.075, 0.003], "LDA": [0.01, 0.027, 0.0]}, "polarisation_of_the_ions'_shifts_by_formal_charges_uC_per_cm2": {"r²SCAN+rVV10": 7.1, "PBEsol": 8.5, "LDA": 2.5}, "mean_angle_at_the_anions_that_join_octahedra_deg": {"r²SCAN+rVV10": 166.3, "PBEsol": 164.2, "LDA": 164.4}, "what_explains_them_in_r²SCAN+rVV10": {"by_element": {"Sr": {"mean_bond_A": 2.725, "shortest_bond_A": 2.514, "coordination": 10.2, "largest_shift_A": 0.12, "mean_PBEsol_born_charge_along_a_b_c_e": [2.52, 2.5, 2.62]}, "Ti": {"mean_bond_A": 1.955, "shortest_bond_A": 1.907, "coordination": 5.8, "largest_shift_A": 0.08, "mean_PBEsol_born_charge_along_a_b_c_e": [6.74, 6.72, 5.77]}, "Sn": {"mean_bond_A": 2.041, "shortest_bond_A": 2.028, "coordination": 6.0, "largest_shift_A": 0.02, "mean_PBEsol_born_charge_along_a_b_c_e": [4.24, 4.24, 5.16]}, "O": {"largest_shift_A": 0.48, "mean_PBEsol_born_charge_along_a_b_c_e": [-2.67, -2.66, -2.69]}}, "framework's_bonds": {"ideal": 48, "lost": 0, "new": 0}, "valence_edge": {"over_the_mean_potential_at_the_oxygen_cores_eV": 121.99, "elements'_shares": {"O": 0.98}}, "conduction_edge": {"over_the_mean_potential_at_the_oxygen_cores_eV": 124.63, "elements'_shares": {"Ti": 0.92, "O": 0.06}}}, "changes": {"from": "perovskite SrTiO₃, stress-free", "1000 over the mean static permittivity": {"r²SCAN+rVV10": 12.8, "PBEsol": 14.1, "LDA": 0.8, "methods_agree_on_the_sign": "yes"}, "the gap, in eV": {"r²SCAN+rVV10": 0.26, "PBEsol": 0.22, "LDA": 0.09, "HSE06": 0.28, "dielectric-dependent hybrid": 0.61, "methods_agree_on_the_sign": "yes"}}, "r²SCAN+rVV10_structure": {"cell_A": [[7.913, 0.001, 0.015], [0.001, 7.902, -0.005], [0.014, -0.005, 7.99]], "fractional_positions": {"Sr": "0.0021 0.0014 0.0131; 0.9945 0.0024 0.4870; 0.9991 0.5006 0.0125; 0.9970 0.5033 0.4884; 0.4991 0.0006 0.0125; 0.4970 0.0033 0.4884; 0.5021 0.5014 0.0131; 0.4945 0.5024 0.4870", "Ti": "0.2440 0.2558 0.2499; 0.2445 0.7562 0.2503; 0.7445 0.2562 0.2503; 0.7440 0.7558 0.2499", "Sn": "0.2501 0.2499 0.7501; 0.2501 0.7499 0.7500; 0.7501 0.2499 0.7500; 0.7501 0.7499 0.7501", "O": "0.2460 0.2321 0.0081; 0.0030 0.2393 0.2547; 0.2604 0.9968 0.2639; 0.2580 0.2637 0.4918; 0.0004 0.3069 0.7446; 0.1939 0.9997 0.7334; 0.2564 0.7644 0.0081; 0.0031 0.7569 0.2454; 0.2432 0.4967 0.2358; 0.2472 0.7316 0.4918; 0.0003 0.6929 0.7554; 0.3067 0.4997 0.7658; 0.7564 0.2644 0.0081; 0.5031 0.2569 0.2454; 0.7432 0.9967 0.2358; 0.7472 0.2316 0.4918; 0.5003 0.1929 0.7554; 0.8067 0.9997 0.7658; 0.7460 0.7321 0.0081; 0.5030 0.7393 0.2547; 0.7604 0.4968 0.2639; 0.7580 0.7637 0.4918; 0.5004 0.8069 0.7446; 0.6939 0.4997 0.7334"}}, "notes_on_the_results": {"doubts": ["In the LDA a vibration that carries a dipole is so soft that the static permittivity normal to the layers is uncertain by more than 20%.", "The functionals differ more than twofold on the polarisation of its ions' shifts, so their static permittivities are for different states.", "In r²SCAN+rVV10, PBEsol and the LDA the cell is polar, so its permittivity may be a frozen ferroelectric's, and far from that at room temperature.", "In r²SCAN+rVV10, PBEsol and the LDA a vibration is so flat that the space group, and the directions of any tilts or polarisation, aren't settled."]}, "run_times": ["a search with the learned potential PET-MAD, 3 runs (20 to 40 atoms): 63 to 222 s each on 16 vCPUs (AMD EPYC, Intel Xeon).", "PBEsol relaxation in VASP, 5 runs (40 atoms): 387 to 1,349 s each on 32 vCPUs (AMD EPYC).", "PBEsol forces on displaced atoms in VASP, 7 runs (40 atoms): 1,390 to 2,430 s each on 32 vCPUs (AMD EPYC, Intel Xeon).", "r²SCAN+rVV10 relaxation in VASP, 4 runs (40 atoms): 950 to 1,922 s each on 32 vCPUs (AMD EPYC).", "PBEsol permittivity and Born charges by perturbation theory in VASP, 2 runs (40 atoms): 2,254 to 5,108 s each on 32 vCPUs (AMD EPYC, Intel Xeon).", "r²SCAN+rVV10 forces on displaced atoms in VASP, 5 runs (40 atoms): 722 to 1,377 s each on 32 vCPUs (AMD EPYC, Intel Xeon).", "r²SCAN+rVV10 relaxation under constant forces in VASP, 5 runs (40 atoms): 621 to 1,810 s each on 32 vCPUs (AMD EPYC, Intel Xeon).", "r²SCAN+rVV10 levels on a fine mesh in VASP (40 atoms): 778 s on 32 vCPUs (AMD EPYC).", "PBEsol relaxation under constant forces in VASP, 2 runs (40 atoms): 306 to 593 s each on 32 vCPUs (Intel Xeon).", "PBEsol levels on a fine mesh in VASP, 2 runs (40 atoms): 568 to 678 s each on 32 vCPUs (AMD EPYC).", "LDA relaxation in VASP, 2 runs (40 atoms): 238 to 1,210 s each on 32 vCPUs (AMD EPYC).", "LDA forces on displaced atoms in VASP, 3 runs (40 atoms): 1,199 to 1,397 s each on 32 vCPUs (AMD EPYC).", "LDA permittivity and Born charges by perturbation theory in VASP (40 atoms): 6,769 s on 32 vCPUs (Intel Xeon).", "LDA relaxation under constant forces in VASP, 2 runs (40 atoms): 376 to 700 s each on 32 vCPUs (AMD EPYC).", "LDA levels on a fine mesh in VASP (40 atoms): 481 s on 32 vCPUs (AMD EPYC).", "HSE06 single point in VASP, 3 runs (20 to 40 atoms): 371 to 954 s each on 32 vCPUs (AMD EPYC, Intel Xeon).", "dielectric-dependent hybrid single point in VASP (40 atoms): 761 s on 32 vCPUs (AMD EPYC).", "PBEsol relaxation in VASP, 4 runs (20 atoms): 125 to 316 s each on 16 vCPUs (AMD EPYC, Intel Xeon).", "PBEsol forces on displaced atoms in VASP, 4 runs (20 atoms): 845 to 1,289 s each on 16 vCPUs (AMD EPYC).", "r²SCAN+rVV10 relaxation in VASP, 3 runs (20 atoms): 293 to 1,237 s each on 16 vCPUs (AMD EPYC).", "PBEsol permittivity and Born charges by perturbation theory in VASP, 2 runs (20 atoms): 1,308 to 2,349 s each on 16 vCPUs (AMD EPYC).", "r²SCAN+rVV10 forces on displaced atoms in VASP, 6 runs (20 atoms): 593 to 982 s each on 16 vCPUs (AMD EPYC).", "LDA relaxation in VASP, 2 runs (20 atoms): 261 to 856 s each on 16 vCPUs (AMD EPYC).", "LDA forces on displaced atoms in VASP, 4 runs (20 atoms): 135 to 669 s each on 16 vCPUs (AMD EPYC).", "PBEsol levels on a fine mesh in VASP, 2 runs (20 atoms): 176 to 277 s each on 16 vCPUs (AMD EPYC)."]}